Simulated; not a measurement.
{"formula": "W18O49", "space_group": "P2/m", "property": "relaxed structure and ground state", "method": {"name": "PBEsol", "program": "VASP 6.6.1", "in_general": "The crystal is relaxed with density functional theory in VASP, a plane-wave PAW code, using PBEsol, a GGA functional, with spin. DFT starts from a learned potential's guess (PET-MAD or PET-OMat) where that lies near the starting structure, and from the starting structure too where the guess goes far. A few collinear magnetic orders are tried wherever a moment survives, and the relaxation keeps the starting symmetry unless such an order lowers it. All this is at 0 K, for perfectly ordered crystals, without zero-point energy, spin–orbit coupling, a Hubbard U or long-range dispersion forces. VASP gives the energies, forces and stresses, and our own optimiser moves the atoms and the cell, with the stress corrected for the finite cutoff.", "caveats": ["This is the oxide that is also written WO₂.₇₂."]}, "values": {"volume_Å3_per_atom": 13.18, "density_g_per_cm3": 7.69, "formation_energy_eV_per_atom": -2.212, "band_gap_eV": 0.0, "magnetic_order": "none"}, "structure": {"cell": {"a": 14.055, "b": 3.789, "c": 17.716, "beta": 110.58}, "sites": [["W", "2m", 0.0247, 0, 0.7761], ["W", "2m", 0.0707, 0, 0.5725], ["W", "2m", 0.1247, 0, 0.0863], ["W", "2m", 0.1999, 0, 0.4136], ["W", "2m", 0.2456, 0, 0.7557], ["W", "2m", 0.2848, 0, 0.9526], ["W", "2m", 0.3531, 0, 0.2789], ["W", "2m", 0.3676, 0, 0.6276], ["W", "2m", 0.4938, 0, 0.8579], ["O", "1a", 0, 0, 0], ["O", "2m", 0.0362, 0, 0.1496], ["O", "2m", 0.0838, 0, 0.4629], ["O", "2m", 0.0914, 0, 0.3126], ["O", "2m", 0.0968, 0, 0.6933], ["O", "2m", 0.1753, 0, 0.8407], ["O", "2m", 0.206, 0, 0.0154], ["O", "2m", 0.2349, 0, 0.1872], ["O", "2m", 0.2244, 0, 0.6359], ["O", "2m", 0.2902, 0, 0.3577], ["O", "2m", 0.3035, 0, 0.5177], ["O", "2m", 0.3548, 0, 0.8685], ["O", "2m", 0.3818, 0, 0.7447], ["O", "2m", 0.4189, 0, 0.195], ["O", "2m", 0.4121, 0, 0.0356], ["O", "2m", 0.4953, 0, 0.3526], ["O", "2n", 0.0327, 0.5, 0.7774], ["O", "2n", 0.0729, 0.5, 0.5754], ["O", "2n", 0.1275, 0.5, 0.0863], ["O", "2n", 0.1965, 0.5, 0.4166], ["O", "2n", 0.2456, 0.5, 0.7567], ["O", "2n", 0.2845, 0.5, 0.9483], ["O", "2n", 0.3569, 0.5, 0.2808], ["O", "2n", 0.3653, 0.5, 0.6301], ["O", "2n", 0.4869, 0.5, 0.8603]], "relaxed_in": "PBEsol", "starting_structure": "a calculated one from the Materials Project", "before_relaxation": {"space_group": "P2/m", "cell": {"a": 14.199, "b": 3.859, "c": 18.287, "beta": 109.71}, "sites": [["W", "2m", 0.0254, 0, 0.7766], ["W", "2m", 0.083, 0, 0.5834], ["W", "2m", 0.1252, 0, 0.0849], ["W", "2m", 0.1921, 0, 0.4176], ["W", "2m", 0.2537, 0, 0.7605], ["W", "2m", 0.2865, 0, 0.9506], ["W", "2m", 0.3449, 0, 0.2797], ["W", "2m", 0.3725, 0, 0.6277], ["W", "2m", 0.4998, 0, 0.8568], ["O", "1a", 0, 0, 0], ["O", "2m", 0.0289, 0, 0.146], ["O", "2m", 0.0738, 0, 0.4687], ["O", "2m", 0.0862, 0, 0.312], ["O", "2m", 0.105, 0, 0.6998], ["O", "2m", 0.1756, 0, 0.8413], ["O", "2m", 0.2067, 0, 0.0231], ["O", "2m", 0.2267, 0, 0.1898], ["O", "2m", 0.2336, 0, 0.6398], ["O", "2m", 0.2896, 0, 0.3589], ["O", "2m", 0.3081, 0, 0.5215], ["O", "2m", 0.3619, 0, 0.8711], ["O", "2m", 0.3891, 0, 0.7455], ["O", "2m", 0.4115, 0, 0.1961], ["O", "2m", 0.4145, 0, 0.0414], ["O", "2m", 0.4882, 0, 0.3512], ["O", "2n", 0.0338, 0.5, 0.7772], ["O", "2n", 0.0812, 0.5, 0.5835], ["O", "2n", 0.1251, 0.5, 0.0878], ["O", "2n", 0.1899, 0.5, 0.4208], ["O", "2n", 0.2527, 0.5, 0.7606], ["O", "2n", 0.2853, 0.5, 0.9495], ["O", "2n", 0.3498, 0.5, 0.2793], ["O", "2n", 0.3721, 0.5, 0.6322], ["O", "2n", 0.4906, 0.5, 0.8563]]}}, "measured": ["Measured at an unlisted temperature: a = 14.028 Å, b = 3.783 Å, c = 17.704 Å and β = 110.59° (Lamire et al., Revue de Chimie Minerale 24, 369, 1987; COD 1001678). The relaxed volume is 0.4% larger. In the measured cell, the relaxed fractional coordinates put every atom within 0.05 Å of its measured place."], "notes_on_the_results": {"notes": ["Relaxed W₁₈O₄₉: space group P2/m, 67 atoms in the primitive cell, 13.18 Å³ per atom, 7.69 g/cm³", "Neighbours: W1, W3, W4, W6, W7, W8 and W9 have 6 O at 1.79 to 2.10 Å [WO₆ octahedron, uneven bonds, angles 70 to 107°]. W2 has 6 O at 1.90 to 2.06 Å and 1 W at 2.64 Å [WO₆ octahedron, angles 70 to 99°]. W5 has 7 O at 1.89 to 2.07 Å [WO₇ pentagonal bipyramid]. O1, O2, O4, O7, O8, O10, O11, O15, O17, O18, O19, O20, O21, O22, O23, O24 and O25 have 2 W at 1.80 to 1.97 Å (158 to 180° apart). O3, O5, O6, O9 and O12 have 3 W at 1.99 to 2.10 Å. O13 has 3 W (1 at 1.99, 1 at 2.01 and 1 at 2.07 Å). O14 has 2 W at 1.79 and 2.01 Å (166° apart). O16 has 2 W at 1.83 and 1.97 Å (152° apart).", "DFT ends in this structure both from the starting structure and from a learned potential's guess.", "Formation energy: −2.212 eV per atom, from bcc W (space group Im-3m) and O₂ molecules.", "Magnetism: no moments. No lower state came from starting with parallel or opposed spins. A doubled cell would be over our limit of 80 atoms, and so spins that are one cell apart couldn't be opposed, as in W–W pairs at 3.79 Å. Moments that survive only when those are opposed would have been missed.", "Band gap (PBEsol): none, so it is a metal. Its Fermi level lies about 1.0 eV above a gap of about 0.8 eV, with 10 electrons between them for every 67 atoms. The density of states at the Fermi level, averaged over about 0.1 eV, is 0.18 per eV per atom."]}, "run_times": {"this_calculation": ["The learned potential PET-MAD, first guess at the structure, which DFT may not use (67 atoms): 29 s on 4 vCPUs (Intel Xeon).", "VASP, PBEsol single point, 10 runs (67 atoms): from 9.4 min (6 k-points, spin-polarised, light settings) to 67 min (21 k-points, spin-polarised, light settings) on 32 vCPUs, summing to 4.7 h.", "The learned potential PET-OMat, finite-difference Hessian to precondition DFT's relaxation, 3 runs (67 atoms): 29 to 48 s each on 4 vCPUs, summing to 1.8 min.", "VASP, PBEsol relaxation, 3 runs (67 atoms): from 63 min (12 k-points, 9 steps) to 3.0 h (64 k-points, 8 steps) on 32 vCPUs (AMD EPYC), summing to 6.3 h.", "VASP, PBEsol single point with band energies (67 atoms, 64 k-points, bands at 57 k-points): 1.9 h on 32 vCPUs (AMD EPYC).", "Together these used 413 vCPU-hours."]}}